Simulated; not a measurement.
{"formula": "Fe3Ni3Pt2", "space_group": "Pmmm", "property": "magnetic ground state among collinear orders", "method": {"name": "r²SCAN", "program": "dft", "known_error": "On metals of V to Ni other than oxides and halides in our tests, it told rightly whether a magnet has a net moment or is an antiferromagnet in 82 of 96, made strong magnets' net moments 14% too large on average, and gave moments to 13 of 22 that have no magnetic order. Its competing phases and elements may have used any of our builds. Put on one zero, their energies agreed within 0.13 meV per atom in nine of ten, but about one magnetic run in fifty ended in another state."}, "notes": ["The moments are spins alone, and a site's is that within a sphere whose radius is about 0.4 of its atom's shortest bond.", "A label such as Fe1 counts that element's sites, in the structure's order.", "The values with spin–orbit coupling rest on a further run, with no atom moved and the spins started along c. All the others leave it out.", "Moments that are too large can reverse the polarisation's sign, as they do in iron.", "In our tests r²SCAN made most magnetic metals' net moments too large, a few by over half. A weak moment can be several times too large, and even a large one may not be real."], "caution": "Some of these results are doubtful; see the notes after them.", "structure": {"cell": {"a": 3.664, "b": 3.684, "c": 7.379}, "sites": [["Fe", "1a", 0, 0, 0], ["Fe", "2s", 0.5, 0, 0.2535], ["Ni", "1c", 0, 0, 0.5], ["Ni", "1f", 0.5, 0.5, 0], ["Ni", "1h", 0.5, 0.5, 0.5], ["Pt", "2r", 0, 0.5, 0.2533]], "relaxed_in": "r²SCAN", "starting_structure": "a calculated one from the Materials Project"}, "values": {"magnetic_order": "ferromagnetic", "kind_of_order_is_decided_in_this_method": true, "net_moment_μB_per_formula_unit": 12.54, "magnetisation_T": 1.47, "site_moments_μB": {"Fe1": 3.11, "Fe2": 3.28, "Ni1": 0.9, "Ni2": 0.87, "Ni3": 0.9, "Pt": 0.38}, "spin_polarisation_at_fermi_level_percent": -42, "with_spin_orbit": {"sizes_of_spin_moments_μB": {"Fe": {"from": 3.09, "to": 3.26}, "Ni": 0.86, "Pt": 0.38}, "net_spin_moment_μB_per_formula_unit": 12.39}, "without_it_on_the_same_k_points": {"sizes_of_spin_moments_μB": {"Fe": {"from": 3.1, "to": 3.26}, "Ni": 0.87, "Pt": 0.39}, "net_spin_moment_μB_per_formula_unit": 12.43}, "list_of_orders": [{"order": "parallel spins", "energy_meV_per_magnetic_atom": 0}, {"order": "spins opposed in none of the Fe1–Fe2 pairs at 2.62 Å, all of the Fe2–Fe2 pairs at 3.64 Å and none of the Fe1–Fe1 pairs at 3.68 Å", "energy_meV_per_magnetic_atom": 62}, {"order": "spins opposed in none of the Fe1–Fe2 pairs at 2.62 Å, none of the Fe2–Fe2 pairs at 3.64 Å and all of the Fe1–Fe1 pairs at 3.68 Å", "energy_meV_per_magnetic_atom": 97}, {"order": "spins opposed in all of the Fe1–Fe2 pairs at 2.62 Å, none of the Fe2–Fe2 pairs at 3.64 Å and all of the Fe1–Fe1 pairs at 3.68 Å", "energy_meV_per_magnetic_atom": 124}]}, "ground_state": {"method": "r²SCAN", "program": "dft", "energy_above_hull_meV_per_atom": 0}, "notes_on_the_results": {"notes": ["By their coarse meshes of k-points, the list's energies can be several meV off.", "The polarisation is averaged over about 0.1 eV, and is negative since it favours the minority spin.", "This is the lowest state found from 18 collinear starts. The list's distances and energies, per Fe or Ni atom, are from rougher runs with fewer k-points, on the structure relaxed from parallel spins. With the two compared states relaxed and with the full k-points, the best other state lies 62 meV per Fe or Ni atom higher. The list leaves out further states, from +111 up."]}}